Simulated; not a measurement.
{"material": "amorphous As₄₂Ge₂₂Se₃₆", "family": "selector and phase-change alloys", "design": {"base": "As", "second": "Ge", "second_percent": 22, "third": "Se", "third_percent": 36, "fourth": null, "fourth_percent": 0}, "nominal_atomic_percent": {"As": 42.0, "Ge": 22.0, "Se": 36.0}, "method": "One cell of this glass, which learned potentials quenched from the melt and DFT then relaxed. One cell's values scatter about the glass's. The melts were cooled under a load, which was chosen to bring six trial glasses near their measured densities. So fast a quench leaves more disorder than a real glass has, and the composition may really crystallise or unmix. VASP then calculated the cells in r²SCAN+rVV10 at one k-point, without spin. A cell counts as relaxed if no force is over 0.15 eV/Å. A learned potential proposes how the ions follow a strain or a field, and directions in which it slides are pinned. That can leave one cell's modulus a fifth too high. The moduli are Voigt's averages, an upper bound. Neighbours are counted within 0.4 Å of the sum of their covalent radii but not across four-membered rings, and their means are over the atoms. The mean bond length averages each kind of bond's median. The formation energy is from the elements' crystals and molecules, whose runs had their own cutoff and k-meshes, with no correction. The electrons' responses are plain r²SCAN's. The spectrum is of independent electrons on a finer mesh, with the empty bands raised by HSE06's shift. Tauc's line is fitted where α is 100,000 to 400,000 per cm. The index is at 1550 nm, from that spectrum alone. The index leaves out the defects' absorption, below the Tauc gap or under 0.25 eV in r²SCAN. A nearly gapless cell's index can be a fifth from the others'.", "check_against_measurements": {"summary": "Against measurements on chalcogenide films and glasses, this method's mean error, and its root-mean-square error in a change, were: density 3% low and 4% (32 cases, and 1 with no value); Young's modulus 14% low and 20% (32 cases); index 7% high and 11% (18 cases); dielectric constant κ 4% high and 24% (8 cases, and 2 with no value); Tauc gap 22% low and 29% (27 cases). Over amorphous materials of all sorts, they were 1% high and 2% for 50 bond lengths, and 1% high and 13% for 53 coordination numbers. Between like materials the Tauc gap did no better than predicting no change. There were too few cases to judge dielectric constant κ. No formation energy or thermal conductivity was compared.", "properties": {"density": {"bar": "met", "least_change_taken_as_resolved": "10%"}, "Young's modulus": {"bar": "missed, with an error in a change of 20%, against a bar of 13% and 44% for predicting no change", "least_change_taken_as_resolved": "22%"}, "refractive index": {"bar": "missed, with an error in a change of 11%, against a bar of 3.5% and 22% for predicting no change", "least_change_taken_as_resolved": "13%"}, "mean bond length": {"bar": "missed, with an error in a change of 2.7% among films, against a bar of 2% and 22% for predicting no change", "least_change_taken_as_resolved": "4%"}, "mean coordination number": {"bar": "missed, with an error in a change of 13% (15% among films), against a bar of 10% and 69% for predicting no change", "least_change_taken_as_resolved": "17%"}}, "failed": {"Tauc gap, between like materials": "an error in a change of 29%, against a bar of 9% and 24% for predicting no change"}}, "atoms_in_the_cell": {"As": 42, "Ge": 22, "Se": 36}, "density_g_per_cm3": 4.553, "youngs_modulus_gpa": 25.949, "mean_coordination": 2.88, "mean_bond_length_angstrom": 2.444, "formation_energy_ev_per_atom": -0.04, "bulk_modulus_gpa": 18.304, "shear_modulus_gpa": 10.267, "failures": [], "structure_from_the_learned_potential": {"cubic_cell_side_angstrom": 14.098, "positions_angstrom": {"As": [[1.885, 13.915, 9.667], [10.955, 0.917, 2.506], [7.036, 1.871, 0.217], [0.432, 2.949, 0.271], [12.094, 2.516, 14.061], [3.916, 2.468, 7.31], [2.782, 7.647, 4.914], [1.58, 13.367, 6.01], [6.064, 4.659, 11.125], [12.727, 6.338, 0.236], [1.059, 12.159, 8.101], [0.002, 1.291, 9.022], [13.115, 10.73, 8.65], [10.513, 11.057, 4.501], [12.236, 4.76, 2.78], [12.124, 3.077, 4.631], [9.782, 2.615, 5.38], [2.583, 13.968, 1.565], [12.931, 10.491, 4.631], [8.396, 5.888, 6.61], [0.075, 1.167, 6.491], [6.077, 5.13, 6.398], [13.692, 6.161, 12.071], [2.382, 10.613, 10.841], [2.641, 10.309, 8.396], [0.328, 5.056, 1.554], [2.073, 10.935, 13.794], [9.988, 9.634, 6.452], [5.236, 10.824, 2.314], [8.904, 1.797, 10.24], [4.461, 10.164, 0.064], [12.658, 4.489, 6.582], [1.568, 7.228, 13.166], [4.857, 13.241, 2.129], [9.577, 0.289, 4.473], [0.842, 3.581, 9.547], [3.207, 2.92, 9.647], [2.785, 13.262, 13.274], [10.977, 4.631, 0.621], [1.518, 11.747, 1.978], [5.038, 12.229, 12.852], [0.648, 8.964, 7.792]], "Ge": [[2.414, 8.182, 11.062], [1.866, 2.792, 6.0], [8.246, 5.459, 10.11], [0.148, 3.789, 11.984], [4.85, 2.325, 3.409], [14.065, 10.955, 10.929], [10.931, 10.151, 12.024], [6.409, 4.09, 4.199], [11.711, 6.999, 3.808], [8.056, 8.077, 12.095], [11.246, 12.609, 11.669], [3.266, 0.132, 7.633], [13.232, 12.018, 2.71], [9.219, 11.34, 9.248], [6.826, 2.26, 11.762], [6.539, 13.519, 0.307], [8.563, 7.978, 5.269], [3.063, 10.216, 3.122], [5.209, 6.471, 12.688], [6.383, 13.452, 9.528], [5.202, 6.921, 4.884], [10.238, 13.171, 1.04]], "Se": [[9.499, 9.344, 13.656], [12.033, 2.895, 11.69], [3.196, 5.457, 13.486], [8.106, 12.234, 1.594], [4.79, 2.449, 0.95], [1.277, 7.141, 9.219], [7.705, 0.901, 8.372], [10.391, 9.342, 9.85], [13.56, 13.103, 11.883], [5.153, 0.685, 11.075], [11.773, 11.344, 0.977], [7.77, 7.19, 8.545], [8.154, 10.971, 7.198], [7.417, 11.682, 10.757], [13.336, 8.619, 3.154], [9.29, 3.74, 8.882], [6.433, 8.959, 5.004], [6.864, 7.15, 0.03], [0.858, 4.968, 6.039], [2.527, 2.825, 3.675], [8.651, 3.571, 3.469], [5.432, 0.117, 4.197], [5.019, 12.594, 7.774], [10.769, 13.151, 9.407], [2.75, 7.966, 2.493], [13.138, 9.375, 12.411], [13.228, 0.276, 2.939], [3.101, 10.003, 5.462], [9.908, 14.075, 12.954], [9.553, 7.665, 3.103], [4.222, 5.084, 9.623], [11.068, 13.037, 5.809], [11.826, 6.723, 6.178], [9.586, 6.083, 11.88], [5.584, 5.812, 2.805], [4.805, 8.145, 11.028]]}}, "structure_relaxed_by_dft": {"cubic_cell_side_angstrom": 14.04, "positions_angstrom": {"As": [[1.68, 0.042, 9.655], [11.043, 1.031, 2.793], [6.904, 2.102, 0.323], [0.756, 3.052, 0.096], [12.396, 2.363, 0.098], [3.747, 2.523, 7.155], [2.892, 6.926, 4.305], [1.581, 13.25, 6.016], [6.135, 4.54, 10.594], [12.74, 6.241, 0.089], [0.832, 12.307, 8.147], [13.852, 1.423, 8.869], [12.795, 10.949, 8.691], [10.615, 10.768, 4.577], [12.713, 4.542, 2.804], [11.824, 3.009, 5.406], [9.576, 2.265, 5.917], [2.478, 13.688, 1.606], [13.051, 10.199, 4.586], [8.53, 5.679, 6.61], [13.957, 1.1, 6.317], [6.195, 4.933, 6.368], [13.579, 6.166, 11.797], [2.199, 10.525, 10.788], [2.283, 10.387, 8.292], [0.601, 5.245, 1.278], [2.33, 10.689, 13.647], [9.964, 9.433, 6.561], [5.284, 10.793, 2.474], [8.77, 1.728, 10.421], [4.817, 10.17, 0.097], [12.399, 4.717, 6.971], [1.619, 7.081, 12.867], [4.787, 13.162, 2.238], [9.692, 0.082, 4.703], [0.691, 3.674, 9.343], [3.157, 3.443, 9.403], [2.837, 13.133, 13.217], [11.22, 4.43, 0.793], [1.514, 11.424, 1.888], [5.172, 12.335, 12.907], [0.243, 9.167, 7.824]], "Ge": [[2.417, 8.086, 10.771], [1.639, 2.83, 5.909], [8.423, 5.413, 10.252], [0.138, 3.804, 11.797], [4.69, 2.349, 3.442], [13.829, 10.955, 10.976], [10.703, 10.317, 12.109], [6.509, 3.849, 4.194], [11.87, 6.785, 3.642], [7.965, 8.134, 12.01], [11.135, 12.765, 11.768], [3.117, 0.222, 7.659], [13.237, 11.931, 2.787], [9.121, 11.502, 9.208], [6.714, 2.486, 11.818], [6.531, 13.681, 0.475], [8.664, 7.755, 5.254], [3.086, 9.936, 3.128], [5.233, 6.274, 12.126], [6.189, 13.596, 9.62], [5.351, 6.658, 4.74], [10.231, 13.341, 1.225]], "Se": [[9.11, 9.616, 13.654], [12.042, 2.698, 11.777], [3.181, 5.221, 12.785], [8.083, 12.524, 1.884], [4.586, 2.407, 0.994], [1.687, 7.035, 8.715], [7.53, 1.078, 8.46], [10.247, 9.504, 9.907], [13.482, 13.136, 11.995], [4.959, 0.933, 11.156], [11.609, 11.407, 1.13], [7.961, 7.038, 8.513], [8.195, 11.029, 7.101], [7.338, 11.826, 10.759], [13.272, 8.573, 2.799], [9.65, 3.635, 9.253], [6.493, 8.718, 5.013], [6.654, 6.966, 13.832], [0.576, 4.972, 5.973], [2.397, 3.015, 3.607], [8.688, 3.049, 3.721], [5.121, 0.126, 4.339], [4.825, 12.591, 7.982], [10.693, 13.324, 9.49], [3.219, 7.813, 2.058], [12.874, 9.411, 12.506], [13.307, 0.279, 3.014], [2.476, 9.112, 5.265], [9.792, 0.203, 13.084], [9.59, 7.333, 3.074], [3.683, 5.628, 8.526], [11.324, 12.733, 5.826], [11.991, 7.029, 6.013], [9.746, 6.349, 11.913], [6.034, 5.616, 2.689], [4.788, 8.232, 10.829]]}}, "run_times": ["melt and quench on a learned NEP in LAMMPS, and an anneal on PET-MAD-S 1.6, 6 runs (100 atoms): 776 to 1,166 s each on 4 vCPUs (AMD EPYC, Intel Xeon).", "r²SCAN+rVV10 relaxation in VASP, 6 runs (100 atoms): 455 to 1,292 s each on 16 vCPUs (AMD EPYC).", "r²SCAN response to a field in VASP, 4 runs (100 atoms): 2,338 to 3,062 s each on 16 vCPUs (AMD EPYC).", "r²SCAN+rVV10 force constants in VASP, 4 runs (100 atoms): 363 to 616 s each on 16 vCPUs (AMD EPYC, Intel Xeon).", "r²SCAN+rVV10 elastic constants in VASP, 6 runs (100 atoms): 990 to 4,188 s each on 16 vCPUs (AMD EPYC).", "HSE06 levels in VASP, 4 runs (100 atoms): 161 to 226 s each on 16 vCPUs (AMD EPYC, Intel Xeon).", "r²SCAN optical spectrum in VASP, 4 runs (100 atoms): 427 to 1,374 s each on 16 vCPUs (AMD EPYC, Intel Xeon)."]}